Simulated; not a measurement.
{"step": "C2H2* → CHC* + H*", "face": "Rh(211)", "about": "Part of a network of reactions for the thermal atomic layer deposition of Rh on itself. The slab was cut from the crystal at rev-vdW-DF2's lattice (a = 3.811 Å), and is 8.4 Å thick, with its lowest 50% of atoms held. It has (111) terraces three atoms wide, between (100) steps. In rev-vdW-DF2's tests of this slab with Cl, CO and an adatom, a finer k-mesh than the energies' moved an energy of adsorption by up to 0.02 eV (1.3%), a wider cell (where the site was the same) by 0.006 eV (0.4%), and more held layers by 0.03 eV (1.7%), where the percentages are of those energies' mean size. The clean slab has no moment in rev-vdW-DF2, but r²SCAN+rVV10 has a magnetic state that is 2 meV an atom lower, which isn't used.", "method": "Plane-wave PAW DFT in our DFT code. rev-vdW-DF2 made the structures and vibrations, from starts that learned potentials proposed, and r²SCAN+rVV10, optB88-vdW and RPBE are single points on those structures. optB88-vdW is close kin to rev-vdW-DF2, so their agreement shows little, and RPBE has no dispersion, so it binds large fragments too weakly. A star marks what is adsorbed. Each fragment is alone in its cell on a clean face, where a film that grows is crowded and rough. Energies are electronic, with no zero-point energy unless they say so. The slab is Rh72, with its lowest 36 atoms held, in a cell of 1.07 nm² by 22.5 Å, with a dipole correction. Its k-mesh is 2×2 shifted for structures and 3×3 for energies, which are extrapolated from a Gaussian smearing of 0.2 eV. Each energy had a search for lower electronic states. rev-vdW-DF2's also tested for a magnet, and the other methods have spin only where it found one. Wavenumbers are with the slab held still, so by the reduced mass the stretch of a bond to one of its atoms is too low, by up to about half where that atom is much the lighter. Reactants and products are each at their lowest found, and apart, from runs that aren't among those timed here. Free molecules and solids were relaxed in rev-vdW-DF2 too, in cells and meshes of their own, and each method has one cutoff for them and the slab. Atoms count as bonded within 1.22 times the sum of their covalent radii plus 0.1 Å, and hollows of different stacking aren't told apart.", "search": "The learned potential PET-MAD began 18 scans and 40 guesses with the bonds half made, and refined the lowest, which it also tried at 24 other places. Another learned potential climbed from 32 copies of the lowest tops. DFT tried 1 of the lowest paths, and a lower one may exist. Moves between sites and conformers are taken to be faster than the step. One calculator jumped between all these structures, which is the likely cause of any warning on its trajectory's energy.", "known_errors": ["Against 15 barriers of small molecules on Ru, Rh, Ir and NiAl, derived from measurements (three are those of functionals that match molecular beams, one of them RPBE), the mean absolute error was 0.41 eV (46% of the mean size) in rev-vdW-DF2, 0.50 (55%) in r²SCAN+rVV10, 0.35 (39%) in optB88-vdW and 0.16 (18%) in RPBE. On average rev-vdW-DF2 put the 7 from the gas 0.56 eV (77%) too low, the 5 splittings on the surface 0.29 eV (31%) too low and the 3 recombinations 0.28 eV (22%) too high. In rev-vdW-DF2, 29 differences between them of over 0.2 eV (0.87 on average) were 58% off, and 86% had the right sign. So rev-vdW-DF2 missed our pass mark (0.2 eV and 25%, with differences under 50% off and 85% right in sign). RPBE met it. Trends between faces are barely tested. No measured case had a halogen, a precursor or a large ligand, or was on Mo or a silicide.", "A random 162 steps were searched again on PET-MAD alone, about three times as hard and from another seed. In rev-vdW-DF2 its top was over 0.1 eV lower (about 14% of a typical barrier) in 24, and that much higher in 11. Only 10 of the lower ones were converged saddles that lead to the products, and those were at most 0.5 eV lower.", "As a test of the program alone, VASP made r²SCAN+rVV10 single points on the same structures for 1099 steps of smaller fragments without spin. Its barriers differed from our DFT code's by a mean 0.004 eV (0.6% of their mean size), and by at most 0.03."], "outcome": "The top is a saddle that was converged on DFT's forces, with a negative curvature along its mode. DFT relaxations from its two sides gave the structures before and after it. Those could stop at 0.05 eV/Å, so either may be a shelf and no true minimum.", "top_above_the_reactants_eV": {"rev-vdW-DF2": 0.21, "r²SCAN+rVV10": 0.18, "optB88-vdW": 0.28, "RPBE": 0.2, "range": "0.10 eV, 46% of their mean size (0.10 eV without RPBE)"}, "top_above_the_free_molecule_eV": {"rev-vdW-DF2": -2.94, "r²SCAN+rVV10": -3.32, "optB88-vdW": -2.69, "RPBE": -2.05, "range": "1.27 eV, 46% of their mean size (0.63 eV without RPBE)", "signs": "agree"}, "reaction_energy_eV": {"rev-vdW-DF2": -0.43, "r²SCAN+rVV10": -0.5, "optB88-vdW": -0.37, "RPBE": -0.44, "range": "0.13 eV, 30% of their mean size (0.13 eV without RPBE)", "signs": "agree"}, "rates": {"about": "By transition-state theory, at kT/h over the highest in free energy of the top and the two sides, with no tunnelling, diffusion or count of equivalent paths. Where two fragments meet, a constant is per site, and is to be multiplied by both coverages. The adsorbate's atoms vibrate harmonically on a rigid slab, with imaginary modes and those under 50 cm⁻¹ raised to that, which understates the entropy of what is loosely bound.", "°C": [200, 300, 400], "forward": {"rev-vdW-DF2_zero_point_change_to_the_top_eV": -0.15, "rev-vdW-DF2_prefactor_over_the_top_at_300_°C_per_s": "1.1e+13", "log10_rate_constant_per_s": {"rev-vdW-DF2": [12.4, 12.5, 12.7], "r²SCAN+rVV10": [12.7, 12.8, 12.9], "optB88-vdW": [11.5, 11.9, 12.1], "RPBE": [12.4, 12.6, 12.7], "range": [1.2, 0.9, 0.8], "range_without_RPBE": [1.2, 0.9, 0.8]}}, "backward": {"rev-vdW-DF2_zero_point_change_to_the_top_eV": -0.02, "rev-vdW-DF2_prefactor_over_the_top_at_300_°C_per_s": "8.3e+12", "log10_rate_constant_per_s": {"rev-vdW-DF2": [6.3, 7.5, 8.3], "r²SCAN+rVV10": [5.8, 7.1, 8.0], "optB88-vdW": [6.1, 7.3, 8.2], "RPBE": [6.2, 7.4, 8.3], "range": [0.5, 0.4, 0.3], "range_without_RPBE": [0.5, 0.4, 0.3]}}, "from_the_gas": {"about": "Of an ideal gas that is trapped at every collision, and then either leaves or takes this step, on 15 sites a nm².", "collisions_per_site_and_s_at_10_Pa": [16000.0, 14000.0, 13000.0], "log10_chance_per_collision": {"rev-vdW-DF2": [0.0, 0.0, 0.0], "r²SCAN+rVV10": [0.0, 0.0, 0.0], "optB88-vdW": [0.0, 0.0, 0.0], "RPBE": [0.0, 0.0, 0.0], "range": [0.0, 0.0, 0.0], "range_without_RPBE": [0.0, 0.0, 0.0]}}}, "in_rev-vdW-DF2": {"apart": {"C2H2*": "C to 2 Rh (×2)", "CHC*": "C to 3 Rh; C to 2 Rh", "H*": "H to 2 Rh"}, "along_the_path": {"before": {"eV_against_the_top_on_the_structures_mesh": -0.2, "parting_C1–H2_Å": 1.16, "bonded": "C to 3 Rh; H to 1 Rh; C to 2 Rh"}, "top": {"eV_against_the_top_on_the_structures_mesh": 0.0, "parting_C1–H2_Å": 1.55, "bonded": "C to 3 Rh; H to 1 Rh; C to 2 Rh"}, "after": {"eV_against_the_top_on_the_structures_mesh": -0.61, "parting_C1–H2_Å": 3.31, "bonded": "C to 3 Rh; H to 3 Rh; C to 2 Rh"}}, "at_the_top": {"bonds_to_the_slab_Å": {"C1–Rh(s)": [2.04, 2.04, 2.04], "H2–Rh(s)": [1.63], "C3–Rh(s)": [2.08, 2.08]}, "own_bonds_Å": {"C1–C3": 1.42, "C3–H4": 1.1}, "bader_charge_e": -0.45, "bader_charges_e": {"C1": -0.32, "H2": 0.01, "C3": -0.22, "H4": 0.07}, "work_function_eV": {"clean": 5.15, "with_it": 4.95}, "d_band_centre_of_the_bonded_atoms_when_clean_eV": -1.76, "largest_move_of_a_slab_atom_Å": 0.21, "wavenumbers_cm-1": "759i 331 355 374 419 438 563 682 999 1160 1843 2968", "structure_Å": "C1 0.00 0.00 0.11; H2 0.81 0.99 0.98; C3 -0.72 -0.89 0.95; H4 -0.68 -0.83 2.05; Rh(s) -1.21 0.69 -1.38; Rh(s) 0.92 -1.05 -1.38; Rh(s) 1.23 1.51 -0.51; Rh(s) -2.59 -1.07 0.06; Rh(s) -0.53 -2.76 0.06"}}, "notes": ["No barrier was sought between the gas and its adsorbed state."], "run_times": ["a search for a fragment's poses with the learned potential PET-MAD (76 atoms): 130 s on 16 vCPUs (AMD EPYC).", "a search for a step's saddles with the learned potential PET-MAD (76 atoms): 391 s on 16 vCPUs (AMD EPYC).", "rev-vdW-DF2 search for a saddle and its ends in our DFT code, with the learned potential PET-MAD choosing the steps (76 atoms): 531 s on 16 vCPUs (AMD EPYC).", "rev-vdW-DF2 relaxation of a slab in our DFT code (72 atoms): 34 s on 16 vCPUs (AMD EPYC).", "rev-vdW-DF2 single point on a slab in our DFT code, with a search for lower electronic states, 3 runs (72 to 76 atoms): 15 to 846 s each on 16 vCPUs (AMD EPYC, Intel Xeon).", "r²SCAN+rVV10 single point on a slab in our DFT code, with a search for lower electronic states, 2 runs (72 to 76 atoms): 139 to 223 s each on 16 vCPUs (AMD EPYC, Intel Xeon).", "optB88-vdW single point on a slab in our DFT code, with a search for lower electronic states, 2 runs (72 to 76 atoms): 33 to 50 s each on 16 vCPUs (AMD EPYC).", "RPBE single point on a slab in our DFT code, with a search for lower electronic states, 2 runs (72 to 76 atoms): 38 to 68 s each on 16 vCPUs (AMD EPYC, Intel Xeon).", "searches for saddles and their ends with a learned potential, and not DFT (76 atoms): 13 s on one shared H100.", "rev-vdW-DF2 force constants of an adsorbate by finite differences in our DFT code (76 atoms): 304 s on 16 vCPUs (AMD EPYC)."]}